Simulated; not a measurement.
{"step": "Si(CH3)(CHCH2)* → SiCHCH2* + CH3*", "face": "θ-CuAl₂(101)", "about": "Part of a network of reactions for the thermal atomic layer deposition of CuAl2 on itself. The slab was cut from the crystal at rev-vdW-DF2's lattice (a = 6.044, c = 4.870 Å), and is 6.3 Å thick, with its lowest 42% of atoms held and Al and Cu outermost. In rev-vdW-DF2 its surface energy is 20% above that of the lowest face that was tried, (001), at chemical potentials midway between those of the film's equilibria with its two neighbouring solids. In rev-vdW-DF2's tests of this slab with Cl, CO and an adatom, a finer k-mesh than the energies' moved an energy of adsorption by up to 0.03 eV (2.5%), a wider cell (where the site was the same) by 0.01 eV (1.1%), and more held layers by 0.11 eV (10.4%), where the percentages are of those energies' mean size. By rev-vdW-DF2's static energies this ending would take up more Al even at the film's Al-poor limit, so a lone fragment here binds to a face that would probably be partly covered. The film is taken to be this form of the crystal, though it may grow in another, or be amorphous.", "method": "Plane-wave PAW DFT in our DFT code. rev-vdW-DF2 made the structures and vibrations, from starts that learned potentials proposed, and r²SCAN+rVV10, optB88-vdW and RPBE are single points on those structures. optB88-vdW is close kin to rev-vdW-DF2, so their agreement shows little, and RPBE has no dispersion, so it binds large fragments too weakly. A star marks what is adsorbed. Each fragment is alone in its cell on a clean face, where a film that grows is crowded and rough. Energies are electronic, with no zero-point energy unless they say so. The slab is Al48Cu24, with its lowest 30 atoms held, in a cell of 1.41 nm² by 22.5 Å, with a dipole correction. Its k-mesh is 2×2 shifted for structures and 3×3 shifted for energies, which are extrapolated from a Gaussian smearing of 0.2 eV. Each energy had a search for lower electronic states. rev-vdW-DF2's also tested for a magnet, and the other methods have spin only where it found one. Wavenumbers are with the slab held still, so by the reduced mass the stretch of a bond to one of its atoms is too low, by up to about half where that atom is much the lighter. Reactants and products are each at their lowest found, and apart, from runs that aren't among those timed here. Atoms count as bonded within 1.22 times the sum of their covalent radii plus 0.1 Å, and hollows of different stacking aren't told apart.", "search": "The learned potential PET-MAD began 18 scans and 40 guesses with the bonds half made, and refined the lowest, which it also tried at 24 other places. Another learned potential climbed from 32 copies of the lowest tops. DFT tried 4 of the lowest paths, and a lower one may exist. Moves between sites and conformers are taken to be faster than the step. One calculator jumped between all these structures, which is the likely cause of any warning on its trajectory's energy.", "known_errors": ["Against 15 barriers of small molecules on Ru, Rh, Ir and NiAl, derived from measurements (three are those of functionals that match molecular beams, one of them RPBE), the mean absolute error was 0.41 eV (46% of the mean size) in rev-vdW-DF2, 0.50 (55%) in r²SCAN+rVV10, 0.35 (39%) in optB88-vdW and 0.16 (18%) in RPBE. On average rev-vdW-DF2 put the 7 from the gas 0.56 eV (77%) too low, the 5 splittings on the surface 0.29 eV (31%) too low and the 3 recombinations 0.28 eV (22%) too high. In rev-vdW-DF2, 29 differences between them of over 0.2 eV (0.87 on average) were 58% off, and 86% had the right sign. So rev-vdW-DF2 missed our pass mark (0.2 eV and 25%, with differences under 50% off and 85% right in sign). RPBE met it. Trends between faces are barely tested. No measured case had a halogen, a precursor or a large ligand, or was on Mo or a silicide.", "A random 162 steps were searched again on PET-MAD alone, about three times as hard and from another seed. In rev-vdW-DF2 its top was over 0.1 eV lower (about 14% of a typical barrier) in 24, and that much higher in 11. Only 10 of the lower ones were converged saddles that lead to the products, and those were at most 0.5 eV lower.", "As a test of the program alone, VASP made r²SCAN+rVV10 single points on the same structures for 1099 steps of smaller fragments without spin. Its barriers differed from our DFT code's by a mean 0.004 eV (0.6% of their mean size), and by at most 0.03."], "outcome": "The top is a saddle that was converged on DFT's forces, with a negative curvature along its mode. DFT relaxations from its two sides gave the structures before and after it. Those could stop at 0.05 eV/Å, so either may be a shelf and no true minimum.", "top_above_the_reactants_eV": {"rev-vdW-DF2": 1.16, "r²SCAN+rVV10": 1.32, "optB88-vdW": 1.19, "RPBE": 1.2, "range": "0.16 eV, 13% of their mean size (0.16 eV without RPBE)"}, "reaction_energy_eV": {"rev-vdW-DF2": 0.14, "r²SCAN+rVV10": 0.03, "optB88-vdW": 0.18, "RPBE": 0.18, "range": "0.15 eV, 113% of their mean size (0.15 eV without RPBE)", "signs": "too near zero to tell"}, "rates": {"about": "By transition-state theory, at kT/h over the highest in free energy of the top and the two sides, with no tunnelling, diffusion or count of equivalent paths. Where two fragments meet, a constant is per site, and is to be multiplied by both coverages. The adsorbate's atoms vibrate harmonically on a rigid slab, with imaginary modes and those under 50 cm⁻¹ raised to that, which understates the entropy of what is loosely bound.", "°C": [200, 300, 400], "forward": {"rev-vdW-DF2_zero_point_change_to_the_top_eV": -0.05, "rev-vdW-DF2_prefactor_over_the_top_at_300_°C_per_s": "4.3e+12", "log10_rate_constant_per_s": {"rev-vdW-DF2": [0.8, 2.9, 4.4], "r²SCAN+rVV10": [-0.9, 1.5, 3.2], "optB88-vdW": [0.4, 2.6, 4.1], "RPBE": [0.3, 2.5, 4.1], "range": [1.7, 1.4, 1.2], "range_without_RPBE": [1.7, 1.4, 1.2]}}, "backward": {"rev-vdW-DF2_zero_point_change_to_the_top_eV": -0.01, "rev-vdW-DF2_prefactor_over_the_top_at_300_°C_per_s": "2.1e+12", "log10_rate_constant_per_s": {"rev-vdW-DF2": [1.5, 3.4, 4.8], "r²SCAN+rVV10": [-1.3, 1.1, 2.7], "optB88-vdW": [1.6, 3.5, 4.8], "RPBE": [1.5, 3.4, 4.7], "range": [2.9, 2.4, 2.1], "range_without_RPBE": [2.9, 2.4, 2.1]}}}, "in_rev-vdW-DF2": {"apart": {"Si(CH3)(CHCH2)*": "C to 1 Al and 1 Cu; C to 1 Al; Si to 1 Al and 1 Cu", "SiCHCH2*": "C to 1 Al and 1 Cu; C to 1 Al; Si to 5 Al and 1 Cu", "CH3*": "C to 1 Al"}, "along_the_path": {"before": {"eV_against_the_top_on_the_structures_mesh": -1.05, "parting_Si6–C7_Å": 1.91, "bonded": "C to 1 Al and 1 Cu; C to 1 Al; Si to 4 Al and 1 Cu"}, "top": {"eV_against_the_top_on_the_structures_mesh": 0.0, "parting_Si6–C7_Å": 2.4, "bonded": "C to 1 Al (×3); Si to 4 Al and 1 Cu"}, "after": {"eV_against_the_top_on_the_structures_mesh": -1.16, "parting_Si6–C7_Å": 3.82, "bonded": "C to 1 Al (×3); Si to 4 Al and 1 Cu"}}, "at_the_top": {"bonds_to_the_slab_Å": {"C1–Al(s)": [2.06], "C4–Al(s)": [2.06], "Si6–Cu(s)": [2.4], "Si6–Al(s)": [2.57, 2.58, 2.59, 2.86], "C7–Al(s)": [2.14]}, "own_bonds_Å": {"C1–C4": 1.53, "C4–Si6": 1.87, "Si6–C7": 2.4}, "bader_charge_e": -2.37, "bader_charges_e": {"C1": -0.59, "C4": -1.31, "Si6": 0.13, "C7": -0.69}, "work_function_eV": {"clean": 4.6, "with_it": 4.27}, "d_band_centre_of_the_bonded_atoms_when_clean_eV": -3.3, "largest_move_of_a_slab_atom_Å": 0.56, "wavenumbers_cm-1": "307i 108 156 162 180 217 225 314 331 419 472 488 601 619 636 768 947 956 1046 1126 1147 1351 1371 1389 2828 2887 2918 2943 2949 3025", "structure_Å": "C1 0.00 0.00 1.68; H2 -0.43 -0.92 2.11; H3 0.85 0.30 2.33; C4 -1.06 1.09 1.51; H5 -1.63 1.38 2.41; Si6 -0.38 2.56 0.58; C7 0.64 4.19 2.02; H8 0.81 3.25 2.57; H9 -0.15 4.77 2.50; H10 1.61 4.72 2.13; Al(s) 0.77 -0.24 -0.21; Al(s) -2.42 0.63 0.03; Al(s) -0.13 2.22 -1.97; Al(s) -2.27 3.91 -0.52; Cu(s) 1.80 2.20 -0.37; Al(s) 0.76 4.81 -0.03"}}, "doubts": ["Some of these results are doubtful; see the notes after them."], "notes_on_the_results": {"doubts": ["Si(CH3)(CHCH2)* moves an atom of the slab by 0.9 Å, so it doesn't simply lie on the face as that was cut."]}, "run_times": ["a search for a fragment's poses with the learned potential PET-MAD (82 atoms): 432 s on 16 vCPUs (AMD EPYC).", "a search for a step's saddles with the learned potential PET-MAD (82 atoms): 808 s on 16 vCPUs (Intel Xeon).", "rev-vdW-DF2 search for a saddle and its ends in our DFT code, with the learned potential PET-MAD choosing the steps, 2 runs (82 atoms): 470 to 924 s each on 16 vCPUs (AMD EPYC, Intel Xeon).", "rev-vdW-DF2 relaxation of a slab in our DFT code (72 atoms): 53 s on 16 vCPUs (Intel Xeon).", "rev-vdW-DF2 single point on a slab in our DFT code, with a search for lower electronic states, 3 runs (72 to 82 atoms): 18 to 276 s each on 16 vCPUs (AMD EPYC, Intel Xeon).", "r²SCAN+rVV10 single point on a slab in our DFT code, with a search for lower electronic states, 2 runs (72 to 82 atoms): 119 to 152 s each on 16 vCPUs (AMD EPYC, Intel Xeon).", "optB88-vdW single point on a slab in our DFT code, with a search for lower electronic states, 2 runs (72 to 82 atoms): 28 to 63 s each on 16 vCPUs (AMD EPYC, Intel Xeon).", "RPBE single point on a slab in our DFT code, with a search for lower electronic states, 2 runs (72 to 82 atoms): 21 to 30 s each on 16 vCPUs (AMD EPYC).", "searches for saddles and their ends with a learned potential, and not DFT (82 atoms): 28 s on one shared H100.", "rev-vdW-DF2 force constants of an adsorbate by finite differences in our DFT code, 2 runs (82 atoms): 506 to 632 s each on 16 vCPUs (AMD EPYC, Intel Xeon)."]}